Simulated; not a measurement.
{"formula": "SrCr2O7", "space_group": "P4_2/nmc", "property": "relaxed structure and formation energy", "method": {"name": "r²SCAN", "program": "dft", "known_error": "On oxides and halides in our tests, it missed measured formation enthalpies by 0.07 eV per atom and volumes by 1% on average. Its competing phases and elements may have used any of our builds. Put on one zero, their energies agreed within 0.13 meV per atom in nine of ten, but about one magnetic run in fifty ended in another state."}, "notes": ["The hull is built from a list of measured and predicted phases of these elements, in the same method. Most of those were relaxed by a learned potential and then loosely by DFT, which in a few left the potential's cell as it was.", "In our tests the cohesive energies of 22 transition metals missed by 0.4 eV per atom on average, and a compound carries its elements' errors in proportion.", "A label such as Cr1 counts that element's sites, in the structure's order.", "The formation energy is relative to fcc Sr (ferromagnetic in r²SCAN, unlike the real metal; the moments lower that metal by about 8 meV per Sr atom), antiferromagnetic bcc Cr and O₂ molecules.", "Our list of phases has no other structure of this formula, so none was compared.", "In a chromate or an alkali metal's vanadate, the gap in r²SCAN can be too wide, as four were by 15 to 23% in our tests."], "structure": {"origin_choice": 2, "cell": {"a": 11.153, "c": 9.598}, "sites": [["Sr", "8f", 0.0509, 0.9491, 0.25], ["Cr", "8g", 0.25, 0.1115, 0.517], ["Cr", "8g", 0.25, 0.6005, 0.9471], ["O", "4c", 0.75, 0.25, 0.1064], ["O", "4d", 0.25, 0.25, 0.4302], ["O", "8g", 0.25, 0.0059, 0.3988], ["O", "8g", 0.25, 0.5983, 0.1172], ["O", "16h", 0.0356, 0.6319, 0.6101], ["O", "16h", 0.1053, 0.1336, 0.1134]], "relaxed_in": "r²SCAN", "before_relaxation": {"source": "a measured one from the Crystallography Open Database", "space_group": "P4_2/nmc", "origin_choice": 2, "cell": {"a": 11.193, "c": 9.48}, "sites": [["Sr", "8f", 0.0511, 0.9489, 0.25], ["Cr", "8g", 0.25, 0.1098, 0.5131], ["Cr", "8g", 0.25, 0.6027, 0.9437], ["O", "4c", 0.75, 0.25, 0.1188], ["O", "4d", 0.25, 0.25, 0.4408], ["O", "8g", 0.25, 0.0028, 0.3892], ["O", "8g", 0.25, 0.6001, 0.1121], ["O", "16h", 0.0371, 0.6385, 0.6233], ["O", "16h", 0.1021, 0.1373, 0.1145]]}}, "values": {"formation_energy_eV_per_atom": -2.206, "energy_above_hull_meV_per_atom": 0, "cohesive_energy_eV_per_atom": 5.07, "band_gap_eV": 2.79, "gap_is_direct": false, "least_direct_gap_eV": 2.83, "density_g_per_cm3": 3.38, "volume_Å3_per_atom": 14.92, "magnetic_order": "none", "dimensions_of_bonding": 3, "is_polar": false, "nearest_neighbours_Å": {"Cr–O": 1.6, "Sr–O": 2.51}, "neighbours": {"Sr": "8 O at 2.51 to 2.71 Å", "Cr1 and Cr2": "4 O at 1.60 to 1.75 Å [CrO₄ tetrahedron]", "O1 and O2": "2 Cr at 1.74 to 1.75 Å (123 to 146° apart)", "O3 and O4": "1 Cr at 1.63 to 1.64 Å and 2 Sr at 2.61 to 2.71 Å", "O5 and O6": "1 Cr at 1.60 Å and 1 Sr at 2.51 to 2.62 Å"}, "shortest_distances_of_other_pairs_Å": {"Cr–Cr": 3.09, "Sr–Cr": 3.7}, "lowest_mixture_of_other_formulas": [{"formula": "SrCrO4", "space_group": "P2_1/c", "share_of_atoms": 0.6, "formation_energy_eV_per_atom": -2.553, "structure_is_from": "the Materials Project"}, {"formula": "Cr5O12", "space_group": "Pbcn", "share_of_atoms": 0.34, "formation_energy_eV_per_atom": -1.969, "structure_is_from": "the Materials Project"}, {"formula": "O2", "space_group": "C2/m", "share_of_atoms": 0.06, "formation_energy_eV_per_atom": -0.028, "structure_is_from": "the Materials Project"}], "energy_above_that_mixture_meV_per_atom": -4}, "measured": ["Measured at an unlisted temperature: a = 11.193 Å and c = 9.480 Å (Arkiv foer Kemi 26, 149, 1967; COD 1542062). The relaxed volume is 0.5% larger. In the measured cell, the relaxed fractional coordinates put every atom within 0.15 Å of its measured place.", "Measured: volume 14.85 Å³/atom (diffraction)."], "notes_on_the_results": {"notes": ["DFT reaches this structure both by itself and after a learned potential has taken the relaxation's first steps. No distortion of lower symmetry was looked for, except any that an order of spins or orbitals brings, so the crystal may be unstable against one.", "Through its 8 O, Sr shares edges with 2 Sr, and corners with 8 Cr. Through its 4 O, each Cr shares corners with 4 Sr and 1 Cr (Cr–O–Cr 123 to 146°).", "The relaxed crystal is itself among the listed phases, one from the Materials Project, and the Materials Project or the COD lists a sample in its space group.", "No moments survive from a start with parallel spins.", "The band gap is indirect, from A to Γ. The least direct gap lies at Γ."]}, "run_times": {"relaxation_and_ground_state": ["The learned potential PET-OMat, first guess at the structure, which DFT may not use (80 atoms): 17 s on 4 vCPUs (Intel Xeon).", "r²SCAN single point, 2 runs (80 atoms, 8 k-points, spin-polarised): 27 to 40 s each on 16 vCPUs (AMD EPYC).", "r²SCAN single point (80 atoms, 36 k-points): 38 s on 4 vCPUs (AMD EPYC 9R45).", "r²SCAN relaxation, 2 runs (80 atoms, 8 k-points): 72 s (7 steps) and 2.2 min (6 steps) on 4 vCPUs (Intel Xeon).", "r²SCAN single point with band energies (80 atoms, 8 k-points, bands at 31 k-points): 4 s on one H100 GPU.", "r²SCAN single point with band energies (80 atoms, 8 k-points, bands at 6 k-points): 69 s on 4 vCPUs (Intel Xeon Platinum 8488C).", "Together these used 40 vCPU-minutes and 4 s of an H100."]}}